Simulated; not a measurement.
{"formula": "Ni2SiO4", "space_group": "Pnma", "property": "a calculation that gave no result", "of": {"calculation": "a search for hops corrected by DFT", "settings": {"ion": "Ni", "by": "interstitial", "directions": 3}}, "method": {"name": "a search for hops corrected by DFT, for the crystal as relaxed in r²SCAN+U (U = 2.4 eV on Ni)", "program": "UPET 0.3.1, and the DFT code"}, "notes": ["The remaining notes are on the crystal's structure and ground state.", "In our tests on oxides of divalent Mn or Ni, the gap in r²SCAN with a U was mostly too narrow, by up to 1.8 eV.", "r²SCAN+U can choose the wrong magnetic order, or give one to a crystal that really has none."], "structure": {"cell": {"a": 10.14, "b": 5.92, "c": 4.735}, "sites": [["Ni", "4a", 0, 0, 0], ["Ni", "4c", 0.2268, 0.25, 0.4928], ["Si", "4c", 0.4058, 0.25, 0.9267], ["O", "4c", 0.055, 0.25, 0.7171], ["O", "4c", 0.4065, 0.25, 0.2682], ["O", "8d", 0.163, 0.5301, 0.2744]], "relaxed_in": "r²SCAN+U (U = 2.4 eV on Ni)", "starting_structure": "a measured one from the Crystallography Open Database"}, "ground_state": {"method": "r²SCAN+U", "program": "dft", "energy_above_hull_meV_per_atom": 0, "magnetic_order": "antiferromagnetic"}, "notes_on_the_results": {"notes": ["No barrier is given for interstitial Ni in all three directions, since DFT didn't settle the saddle in 10 steps from the learned potential's structure. The search ran in the learned potential PET-OMat, in a supercell of 112 atoms that repeats every 11.2 Å, with the crystal's lattice held. The interstitial is made by adding Ni²⁺, against a uniform background charge. As the potential relaxes it in this supercell, without DFT, the interstitial can rest in several forms. Form A is a pair of Ni atoms 2.30 Å apart that share one Ni1 site. Form B, which is 0.01 eV higher, is at (0.18, 0.25, 0.03), with 5 O at 2.02 to 2.36 Å, 1 Si at 2.38 Å and 4 Ni at 2.46 to 2.67 Å. In r²SCAN+U, form A is the lowest, and form B is 0.19 eV higher. Energies are counted from the interstitial's lowest form, and the potential's values, in the same supercell, are in brackets. Those values, all of the potential's other figures below and the lengths of the hops come from structures that the potential relaxed and DFT didn't. The interstitial's hop calculated in r²SCAN+U is one from form A to form B, in which 3 atoms move together, by 3.10, 2.74 and 1.14 Å, with its saddle at 1.82 eV (1.22). DFT's steps broke off before they had settled the saddle at 1.82 eV, so that energy is only the last step's, and is no result. The potential's own energies, on structures that it relaxed and DFT didn't, give 1.22 eV in this supercell. Taken as they stand, DFT's give a path in all three directions at 1.82 eV. That figure comes from a run that broke down, so it is no result. The path also needs 1 other kind of hop, with a lower saddle, which only the potential calculated. For such a defect a potential can be much farther from DFT than for a simple ion in a salt. In the supercell the potential has 0.44 eV for the saddle that limits its own easiest path, and on the same structures, with no atom moved, a second potential, MACE-MPA-0, has 0.16 eV."]}, "run_times": {"this_calculation": ["The learned potential PET-OMat, relaxations and nudged elastic bands for an interstitial's hops, then single points of the smaller cell in MACE-MPA-0 (113 atoms, at least 22 paths, minima and saddles relaxed again with 225 atoms): 2.5 h on 16 vCPUs (Intel Xeon).", "The learned potential PET-OMat, finite-difference Hessian to precondition DFT's steps, 3 runs (113 atoms): 73 s to 1.8 min each on 4 vCPUs, summing to 4.3 min.", "r²SCAN+U single point, 20 runs (113 atoms, 1 k-point, spin-polarised, charged cell): 22 to 52 s each on 16 vCPUs (AMD EPYC), summing to 12 min.", "Together these used 44 vCPU-hours."]}}